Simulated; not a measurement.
{"series": "SiCl3I* → SiCl3* + I* on C54-TiSi₂(111)", "what_changes": "the layer that covers the face", "about": "These values are gathered from the members' own records, and the series may have further members that aren't given here. A pair of members is compared in the methods that have both. The methods disagree on it if two put it in opposite orders, each by more than any stated margin, and it's otherwise too close to tell if one is within that margin. Signs are counted likewise. A percentage is null where the mean size is within the margin. Agreement between methods doesn't show that they're right.", "quantities": [{"quantity": "the top above the free molecule, in eV", "methods_and_checks": ["Plane-wave PAW DFT. rev-vdW-DF2 made the structures and vibrations, from starts that learned potentials proposed, and r²SCAN+rVV10, optB88-vdW and RPBE are single points on those structures. optB88-vdW is close kin to rev-vdW-DF2, so their agreement shows little. RPBE has no dispersion, so it binds large fragments too weakly, to the slab and to each other. A star marks what is adsorbed. Energies are electronic, with no zero-point energy unless they say so. PET-MAD ran with D3 dispersion. A covered cell keeps its whole layer, and no barrier to getting through that is counted. Against 15 barriers of small molecules on Ru, Rh, Ir and NiAl, derived from measurements (three are those of functionals that match molecular beams, one of them RPBE), the mean absolute error was 0.41 eV (46% of the mean size) in rev-vdW-DF2, 0.50 (55%) in r²SCAN+rVV10, 0.35 (39%) in optB88-vdW and 0.16 (18%) in RPBE. On average rev-vdW-DF2 put the 7 from the gas 0.56 eV (77%) too low, the 5 splittings on the surface 0.29 eV (31%) too low and the 3 recombinations 0.28 eV (22%) too high. In rev-vdW-DF2, 29 differences between them of over 0.2 eV (0.87 on average) were 58% off, and 86% had the right sign. So rev-vdW-DF2 missed our pass mark (0.2 eV and 25%, with differences under 50% off and 85% right in sign). RPBE met it. Trends between faces are barely tested. No measured case had a halogen, a precursor or a large ligand, or was on Mo or a silicide. That check is of clean faces. Among spectators only two values were checked, water's binding among O on Ru and CO's barrier to burning among O on Rh (with 0.44 of a layer, against the measured 0.5), and the mean absolute error was 0.18 eV (20% of the mean size) in rev-vdW-DF2, 0.33 (37%) in r²SCAN+rVV10, 0.18 (21%) in optB88-vdW and 0.27 (30%) in RPBE. These are too few for a pass."], "members": [{"member": "none", "rev-vdW-DF2": -0.25, "r²SCAN+rVV10": -0.12, "optB88-vdW": -0.3, "RPBE": 0.7}, {"member": "Si*, 12 in the cell, or 8.8 a nm²", "rev-vdW-DF2": -0.09, "r²SCAN+rVV10": 0.03, "optB88-vdW": -0.18, "RPBE": 1.04}], "agreement": {"margin": 0.05, "all methods but RPBE": {"on_each_member's_sign": {"agree": 1, "disagree": 0, "too_close_to_tell": 1}, "on_each_pair's_order": {"agree": 1, "disagree": 0}}, "all methods": {"on_each_member's_sign": {"agree": 0, "disagree": 2}, "on_each_pair's_order": {"agree": 1, "disagree": 0}}, "r²SCAN+rVV10 against rev-vdW-DF2": {"on_each_member's_sign": {"agree": 1, "disagree": 0, "too_close_to_tell": 1}, "on_each_pair's_order": {"agree": 1, "disagree": 0}, "mean_difference": 0.125, "mean_absolute_difference_as_percent_of_the_mean_size": 73.5, "mean_absolute_difference_in_changes_between_members_as_percent_of_their_mean_size": 6.3}, "optB88-vdW against rev-vdW-DF2": {"on_each_member's_sign": {"agree": 2, "disagree": 0}, "on_each_pair's_order": {"agree": 1, "disagree": 0}, "mean_difference": -0.07, "mean_absolute_difference_as_percent_of_the_mean_size": 41.2, "mean_absolute_difference_in_changes_between_members_as_percent_of_their_mean_size": 25.0}, "RPBE against rev-vdW-DF2": {"on_each_member's_sign": {"agree": 0, "disagree": 2}, "on_each_pair's_order": {"agree": 1, "disagree": 0}, "mean_difference": 1.04, "mean_absolute_difference_as_percent_of_the_mean_size": 611.8, "mean_absolute_difference_in_changes_between_members_as_percent_of_their_mean_size": 112.5}}}]}